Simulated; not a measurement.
{"formula": "Ca2ZrO4", "space_group": "Pbam", "property": "phonon spectrum", "method": {"name": "harmonic phonons by finite displacements in r²SCAN", "program": "The DFT code for the forces and phonopy 4.13 for the interpolation, with our own scripts for the force constants and sums", "known_error": "In our tests of r²SCAN on insulators without moments, the highest optical frequency at Γ, without any longitudinal shift, was typically 1.3% from the measured one (91 crystals) and the entropy at 298 K 1.2% (62), with nine in ten within about 6 and 4%, but one soft polar mode was 30% too low."}, "notes": ["The force constants are from frozen waves at 9 distinct wavevectors, on a superlattice that is at least 13 Å across.", "The LO–TO splitting is from Born charges and ε∞ found by perturbation theory with r²SCAN.", "The optical frequencies at Γ are without the shift of the longitudinal modes.", "The sums over the modes are given whether or not the crystal survives to each temperature, and leave out anharmonicity and thermal expansion.", "An instability between the calculated wavevectors could be missed, as could a weak one to a uniform strain.", "The Debye temperature is that of a Debye spectrum with the same mean frequency, and can lie far from the usual one, which rests on the sound waves.", "The dispersion's lines are in the reciprocal axes of the conventional cell, and run from Γ up to the wave that doubles the primitive cell. A point with * is interpolated, which is least sure for the lowest branches, and can make a real mode imaginary. At ζ = 0 the longitudinal modes have their shift for that direction.", "Wavevectors q are in the reciprocal axes of the conventional cell.", "The remaining notes are on the crystal's structure and ground state.", "The gap in r²SCAN is typically 20 to 30% too narrow, by our tests."], "caution": "The crystal's structure or ground state is in some doubt; see the notes after the results.", "structure": {"cell": {"a": 5.716, "b": 9.854, "c": 3.289}, "sites": [["Ca", "4g", 0.0667, 0.3197, 0], ["Zr", "2b", 0, 0, 0.5], ["O", "4g", 0.2293, 0.0439, 0], ["O", "4h", 0.1389, 0.8055, 0.5]], "relaxed_in": "r²SCAN", "starting_structure": "a calculated one from the Open Quantum Materials Database"}, "values": {"has_imaginary_modes": false, "highest_frequency_cm-1": 658, "optical_frequencies_at_gamma_cm-1": [102, 109, 144, 146, 148, 154, 159, 182, 185, 206, 220, 231, 248, 276, 278, 279, 283, 286, 313, 335, 350, 356, 373, 376, 376, 377, 385, 402, 402, 407, 416, 461, 478, 496, 498, 562, 605, 630, 652], "highest_longitudinal_frequency_at_gamma_cm-1": 658, "frequencies_at_zone_boundary_cm-1": {"q = (0, 1/2, 0)": [69, 69, 71, 71, 104, 104, 145, 145, 177, 177, 184, 184, 192, 192, 258, 258, 276, 276, 281, 281, 325, 325, 344, 344, 353, 353, 375, 375, 392, 392, 405, 405, 437, 437, 471, 471, 532, 532, 622, 622, 654, 654], "q = (1/2, 0, 0)": [85, 85, 98, 98, 131, 131, 158, 158, 166, 166, 172, 172, 192, 192, 253, 253, 267, 267, 270, 270, 303, 303, 361, 361, 364, 364, 370, 370, 399, 399, 408, 408, 418, 418, 460, 460, 568, 568, 600, 600, 645, 645], "q = (1/2, 1/2, 0)": [85, 85, 113, 113, 131, 131, 139, 139, 159, 159, 165, 165, 213, 213, 263, 263, 266, 266, 267, 267, 293, 293, 348, 348, 365, 365, 370, 370, 407, 407, 408, 408, 428, 428, 454, 454, 557, 557, 609, 609, 645, 645], "q = (1/2, 1/2, 1/2)": [112, 112, 141, 141, 188, 188, 191, 191, 223, 223, 241, 241, 268, 268, 273, 273, 297, 297, 300, 300, 338, 338, 339, 339, 361, 361, 399, 399, 409, 409, 434, 434, 460, 460, 482, 482, 482, 482, 503, 503, 615, 615], "q = (0, 0, 1/2)": [113, 116, 116, 164, 173, 177, 178, 200, 210, 220, 258, 261, 264, 266, 272, 276, 292, 293, 297, 309, 315, 328, 330, 333, 333, 385, 386, 402, 404, 404, 408, 433, 443, 466, 474, 491, 499, 511, 513, 526, 610, 628], "q = (1/2, 0, 1/2)": [114, 114, 145, 145, 186, 186, 194, 194, 226, 226, 234, 234, 263, 263, 273, 273, 294, 294, 306, 306, 334, 334, 341, 341, 360, 360, 402, 402, 409, 409, 445, 445, 454, 454, 475, 475, 482, 482, 504, 504, 615, 615], "q = (0, 1/2, 1/2)": [117, 117, 142, 142, 176, 176, 194, 194, 204, 204, 264, 264, 266, 266, 281, 281, 288, 288, 295, 295, 322, 322, 332, 332, 364, 364, 401, 401, 403, 403, 417, 417, 445, 445, 491, 491, 496, 496, 524, 524, 621, 621]}, "dispersion_cm-1": {"(ζ, 0, 0)": {"ζ = 0": [0, 0, 0, 102, 109, 144, 146, 148, 155, 162, 182, 185, 206, 220, 231, 256, 276, 278, 279, 283, 286, 335, 342, 350, 356, 373, 376, 377, 385, 396, 402, 402, 407, 461, 478, 496, 498, 562, 605, 630, 635, 652], "ζ = 1/4*": [54, 62, 98, 106, 117, 128, 138, 147, 151, 175, 180, 188, 196, 207, 221, 257, 266, 276, 280, 284, 285, 324, 355, 360, 368, 370, 370, 371, 379, 404, 404, 410, 416, 440, 449, 485, 530, 575, 595, 622, 639, 650], "ζ = 1/2": [85, 85, 98, 98, 131, 131, 158, 158, 166, 166, 172, 172, 192, 192, 253, 253, 267, 267, 270, 270, 303, 303, 361, 361, 364, 364, 370, 370, 399, 399, 408, 408, 418, 418, 460, 460, 568, 568, 600, 600, 645, 645]}, "(0, ζ, 0)": {"ζ = 0": [0, 0, 0, 102, 116, 144, 146, 148, 154, 159, 182, 185, 206, 231, 247, 248, 276, 278, 279, 286, 313, 320, 335, 350, 356, 373, 376, 376, 377, 399, 402, 407, 416, 461, 470, 478, 496, 562, 605, 630, 652, 658], "ζ = 1/4*": [36, 38, 54, 94, 99, 142, 144, 146, 163, 164, 183, 184, 198, 216, 251, 256, 277, 278, 278, 285, 321, 321, 332, 351, 355, 365, 374, 376, 382, 398, 403, 406, 422, 455, 466, 476, 510, 552, 612, 628, 653, 656], "ζ = 1/2": [69, 69, 71, 71, 104, 104, 145, 145, 177, 177, 184, 184, 192, 192, 258, 258, 276, 276, 281, 281, 325, 325, 344, 344, 353, 353, 375, 375, 392, 392, 405, 405, 437, 437, 471, 471, 532, 532, 622, 622, 654, 654]}, "(0, 0, ζ)": {"ζ = 0": [0, 0, 0, 102, 109, 146, 148, 154, 159, 165, 182, 185, 206, 220, 231, 248, 276, 278, 279, 283, 313, 335, 350, 356, 373, 373, 376, 376, 385, 402, 402, 407, 416, 461, 478, 496, 498, 562, 605, 629, 630, 652], "ζ = 1/4*": [92, 100, 126, 141, 143, 168, 176, 186, 204, 204, 234, 236, 241, 260, 261, 262, 275, 280, 284, 300, 304, 314, 337, 355, 358, 360, 368, 390, 397, 409, 416, 423, 434, 446, 452, 486, 491, 538, 572, 582, 628, 644], "ζ = 1/2": [113, 116, 116, 164, 173, 177, 178, 200, 210, 220, 258, 261, 264, 266, 272, 276, 292, 293, 297, 309, 315, 328, 330, 333, 333, 385, 386, 402, 404, 404, 408, 433, 443, 466, 474, 491, 499, 511, 513, 526, 610, 628]}}, "density_of_states": {"bin_width_cm-1": 40, "percent_of_modes": [0, 1, 6, 7, 10, 7, 12, 9, 9, 10, 10, 7, 4, 4, 2, 5, 1]}, "mean_frequency_cm-1": 329, "mean_frequency_by_element_cm-1": {"Ca": 236, "Zr": 219, "O": 402}, "debye_temperature_of_the_mean_frequency_K": 631, "widest_gap_cm-1": 0, "zero_point_energy_meV_per_atom": 61.1, "vibrational_free_energy_meV_per_atom": {"50 K": 61, "100 K": 60, "200 K": 52, "298 K": 36, "600 K": -49, "1000 K": -219}, "vibrational_entropy_J_per_K_mol_atoms": {"50 K": 0.7, "100 K": 3.7, "200 K": 11.8, "298 K": 19.0, "600 K": 34.4, "1000 K": 46.7}, "isochoric_heat_capacity_J_per_K_mol_atoms": {"50 K": 2.0, "100 K": 7.4, "200 K": 16.0, "298 K": 19.9, "600 K": 23.5, "1000 K": 24.4}, "isochoric_specific_heat_at_298_K_J_per_g_K": 0.593, "mean_on_site_force_constant_N_per_m": {"Ca": 150, "Zr": 341, "O": 167}, "rms_displacement_along_one_axis_at_298_K_Å": {"Ca": 0.074, "Zr": 0.062, "O": 0.076}, "rms_displacement_along_one_axis_at_0_K_Å": {"Ca": 0.045, "Zr": 0.034, "O": 0.055}, "rms_displacement_by_axis_at_298_K_Å": {"Ca": {"a": 0.069, "b": 0.085, "c": 0.068}, "Zr": {"a": 0.068, "b": 0.062, "c": 0.057}, "O": {"a": 0.075, "b": 0.08, "c": 0.072}}}, "ground_state": {"method": "r²SCAN", "program": "dft", "energy_above_hull_meV_per_atom": 0, "magnetic_order": "none"}, "notes_on_the_results": {"notes": ["The zone's boundary is listed only where a wave doubles the cell. The softest mode there has 43% of its kinetic energy on Zr, 31% on Ca and 26% on O, and moves the atoms mostly along a.", "The spectrum has no gap wider than 6 cm⁻¹.", "The remaining notes are on the crystal's structure and ground state.", "Learned potentials relaxed some other structures of this formula and put them higher, and DFT didn't calculate them, so one may still be lower."]}, "run_times": {"this_property": ["r²SCAN single point, 63 runs: from 9 s (14 atoms, 48 k-points) to 25 s (28 atoms, 24 k-points) on 4 vCPUs (AMD EPYC), summing to 18 min.", "r²SCAN single point, 22 runs (56 atoms, 12 k-points): 11 to 24 s each on 16 vCPUs, summing to 5.8 min.", "r²SCAN DFPT permittivity and Born charges with their ground state (14 atoms, 60 k-points, further k-points of its own for the field's response): 9 s on 16 vCPUs (AMD EPYC).", "phonopy, phonon spectrum and thermal properties from given force constants (14 atoms): 6 s on 4 vCPUs (Intel Xeon).", "phonopy, phonon density of states from given force constants (14 atoms): 2 s on 4 vCPUs (Intel Xeon).", "phonopy, phonon dispersion from given force constants (14 atoms): 1 s on 4 vCPUs (Intel Xeon).", "Together these used 2.8 vCPU-hours."]}}